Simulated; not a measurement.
{"formula": "C32H30Mn2N2O10", "space_group": "P-1", "property": "altermagnetism and spin splitting", "method": {"name": "r²SCAN+rVV10", "program": "dft", "known_error": "Its classing of a given order agreed with a second analysis for all 137 antiferromagnets in our tests, so it is as sure as the calculated order and structure."}, "notes": ["The remaining notes are on the crystal's structure and ground state.", "Without a U, the gap in r²SCAN+rVV10 of a compound with moments on an open d shell can be several times too narrow.", "r²SCAN+rVV10 can choose the wrong magnetic order, or give one to a crystal that really has none."], "values": {"is_altermagnet": false, "largest_spin_moment_within_a_sphere_μB": 4.17}, "structure": {"cell": {"a": 7.583, "b": 8.044, "c": 13.538, "alpha": 77.2, "beta": 74.75, "gamma": 63.5}, "sites": [["N", "2i", 0.0095, 0.1389, 0.3007], ["H", "2i", 0.0782, 0.4601, 0.5956], ["H", "2i", 0.1258, 0.3643, 0.937], ["H", "2i", 0.148, 0.9077, 0.7853], ["H", "2i", 0.1176, 0.0342, 0.0594], ["H", "2i", 0.1915, 0.3865, 0.7458], ["H", "2i", 0.1765, 0.4773, 0.4075], ["H", "2i", 0.2017, 0.6315, 0.9627], ["H", "2i", 0.1923, 0.1801, 0.3734], ["H", "2i", 0.3485, 0.7401, 0.3006], ["H", "2i", 0.3798, 0.9516, 0.9444], ["H", "2i", 0.4491, 0.6226, 0.0539], ["H", "2i", 0.4013, 0.1573, 0.568], ["H", "2i", 0.4706, 0.131, 0.2258], ["H", "2i", 0.4544, 0.3179, 0.5845], ["H", "2i", 0.4658, 0.348, 0.8052], ["Mn", "2i", 0.241, 0.8323, 0.5637], ["C", "2i", -0.0078, 0.0994, 0.2132], ["C", "2i", 0.0143, 0.3719, 0.8977], ["C", "2i", 0.0172, 0.2368, 0.5751], ["C", "2i", 0.0522, 0.3821, 0.7908], ["C", "2i", 0.0446, 0.585, 0.3781], ["C", "2i", 0.0888, 0.6079, 0.2615], ["C", "2i", 0.1418, 0.0671, 0.1267], ["C", "2i", 0.1687, 0.6258, 0.0462], ["C", "2i", 0.18, 0.1495, 0.3021], ["C", "2i", 0.2702, 0.6132, 0.2045], ["C", "2i", 0.3082, 0.6192, 0.0976], ["C", "2i", 0.3225, 0.0738, 0.1285], ["C", "2i", 0.3376, 0.1194, 0.2188], ["C", "2i", 0.4188, 0.6231, 0.2547], ["C", "2i", 0.4681, 0.5495, 0.6772], ["C", "2i", 0.4935, 0.0308, 0.0438], ["O", "2i", 0.1074, 0.7788, 0.4632], ["O", "2i", 0.1931, 0.1104, 0.5779], ["O", "2i", 0.378, 0.5276, 0.6169], ["O", "2i", 0.4559, 0.708, 0.6821], ["O", "2i", 0.487, 0.8085, 0.438]], "relaxed_in": "r²SCAN+rVV10", "starting_structure": "a measured one from the Crystallography Open Database"}, "ground_state": {"method": "r²SCAN+rVV10", "program": "dft", "energy_above_hull_meV_per_atom": 156, "magnetic_order": "antiferromagnetic"}, "notes_on_the_results": {"notes": ["In the calculated order, spins are opposed in all of the Mn–Mn pairs at 4.01 Å and in all at 5.36 Å. The real crystal's pattern can be another.", "It isn't an altermagnet, since an inversion takes one spin's atoms to the other's, which makes the two spins' bands the same at every k-point. None of the orders that were searched is one.", "The remaining notes are on the crystal's structure and ground state.", "Its volume ends 6% smaller than in the measured structure from which it began. The calculation leaves out thermal and zero-point expansion."]}}